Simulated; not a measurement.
{"formula": "HfTi5C4", "space_group": "C2/m", "property": "electric field gradients and quadrupole couplings", "method": {"name": "r²SCAN", "program": "dft", "known_error": "In our tests on 74 crystals, 83 quadrupole couplings of various elements lay typically 10% from the measured ones, and within 25% four times in five, though small ones can be far off."}, "notes": ["The gradients are for atoms at rest. Vzz is the tensor's principal value of largest size. A coupling is the size of eQVzz/h, for the isotope's tabulated quadrupole moment Q (Stone, IAEA, INDC(NDS)-0833, 2021). A site's number counts its element's sites in the structure's order.", "Spin–orbit coupling is left out, which can move the gradients at and beside Hf. In our tests it moved some heavy elements' by next to nothing, and Bi's in Bi₂Se₃ by over half."], "caution": "Some of these results are doubtful; see the notes after them.", "structure": {"cell": {"a": 13.464, "b": 3.132, "c": 6.217, "beta": 104.72}, "sites": [["Hf", "2a", 0, 0, 0], ["Ti", "2c", 0, 0, 0.5], ["Ti", "4i", 0.334, 0, 0.1443], ["Ti", "4i", 0.3346, 0, 0.6784], ["C", "4i", 0.1738, 0, 0.098], ["C", "4i", 0.4971, 0, 0.7349]], "relaxed_in": "r²SCAN", "starting_structure": "a calculated one from the Alexandria database"}, "values": {"sites": {"Hf": {"Vzz_1e21_V_per_m2": 3.07, "asymmetry": 0.21, "isotope": "177Hf", "quadrupole_coupling_size_MHz": 250, "highest_NQR_line_MHz": 53.3}, "Ti1": {"Vzz_1e21_V_per_m2": 9.22, "asymmetry": 0.01, "Vzz_axis": "at 90° to its shortest bond (to C)", "isotope": "49Ti", "quadrupole_coupling_size_MHz": 55.1, "highest_NQR_line_MHz": 11.8}, "Ti2": {"Vzz_1e21_V_per_m2": -5.18, "asymmetry": 0.18, "Vzz_axis": "towards a neighbouring C", "isotope": "49Ti", "quadrupole_coupling_size_MHz": 30.9, "highest_NQR_line_MHz": 6.61}, "Ti3": {"Vzz_1e21_V_per_m2": -1.38, "asymmetry": 0.88, "Vzz_axis": "along b", "isotope": "49Ti", "quadrupole_coupling_size_MHz": 8.27, "highest_NQR_line_MHz": 1.62}, "C1": {"Vzz_1e21_V_per_m2": 0.57, "asymmetry": 0.17}, "C2": {"Vzz_1e21_V_per_m2": 0.13, "asymmetry": 0.84}}}, "ground_state": {"method": "r²SCAN", "program": "dft", "energy_above_hull_meV_per_atom": 94, "magnetic_order": "none"}, "notes_on_the_results": {"notes": ["At Hf, C1 and C2, a coarser mesh of k-points may change the gradient by up to a quarter, or by 0.04 × 10²¹ V/m² where it is small.", "Where the asymmetry is near 1, Vzz's sign and axis say little."]}, "run_times": {"this_property": ["r²SCAN single point with electric field gradients, 2 runs (10 atoms): 18 s (1,440 k-points) and 32 s (3,159 k-points) on 16 vCPUs (AMD EPYC)."]}}